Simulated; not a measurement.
{"formula": "HgCdS2", "space_group": "Pna2_1", "property": "orbital make-up of the electronic states", "method": {"name": "r²SCAN+rVV10, with Löwdin's projections of the states", "program": "our DFT code", "known_error": "In our tests on 61 crystals, our DFT code and VASP agreed within 0.05 eV on a centre and 1 point on a share nine times in ten, but another choice of orbitals often changes a share by 10 to 60% of itself, and typically moves a centre by 0.1 eV, or by 0.3 for an early metal's d and 0.7 for a metal's p."}, "notes": ["Our DFT code projects the states on free atoms' orbitals, made orthogonal by Löwdin's method, and our own script averages over energy, so counts and shares are approximate.", "A shell's centre is the mean energy of the middle 80% of its filled states, over all its element's atoms, and its marks are the means around their 10% and 90% points. Its count includes its share of the bonds, so a formally empty shell has one too.", "In our tests against measurement (in arXiv:1505.05245 and arXiv:2007.11150), r²SCAN put the d states of Zn and Cd 1.6 to 3.2 eV too high.", "Energies are from the valence-band top, and states are counted down to −17 eV. A shell may have gaps between its marks, so its centre is a mean and needn't be a level. Weight in a distant band can pull a mark far out, and the centre too.", "The shares of the highest filled and the lowest empty state are means over any states that are degenerate with them. Those within 0.3 eV can differ, since a flatter band nearby can outweigh that state.", "These states are calculated without spin–orbit coupling, which would split Hg 5d.", "The remaining notes are on the crystal's structure and ground state.", "Without spin–orbit coupling, a narrow gap in r²SCAN+rVV10 of a compound of Sb, Te, Hg or Tl can be too wide as well as too narrow."], "caution": "Some of these results are doubtful; see the notes after them.", "values": {"filled_shells": {"Hg 5d": {"electrons_per_atom": 10.0, "centre_eV": -6.24, "lower_mark_eV": -6.7, "upper_mark_eV": -4.5}, "Cd 4d": {"electrons_per_atom": 10.0, "centre_eV": -7.85, "lower_mark_eV": -8.1, "upper_mark_eV": -7.2}, "S 3p": {"electrons_per_atom": 5.1, "centre_eV": -2.37, "lower_mark_eV": -5.9, "upper_mark_eV": -0.8}}, "shares_within_0.3_eV_of_the_valence_band_top_percent": {"S 3p": 86, "Hg 5d": 8, "Cd 4d": 3, "the rest": 2}, "shares_within_0.3_eV_of_the_conduction_band_bottom_percent": {"S 3p": 14, "Hg 5d": 1, "the rest": 86}, "shares_of_the_highest_filled_state_percent": {"S 3p": 87, "Hg 5d": 9, "Cd 4d": 4, "the rest": 1}, "shares_of_the_lowest_empty_state_percent": {"S 3p": 3, "the rest": 97}}, "structure": {"cell": {"a": 7.2, "b": 8.304, "c": 6.777}, "sites": [["Hg", "4a", 0.0834, 0.1245, 0], ["Cd", "4a", 0.0838, 0.6245, 0.0002], ["S", "4a", 0.0821, 0.6237, 0.6261], ["S", "4a", 0.0844, 0.1269, 0.6224]], "relaxed_in": "r²SCAN+rVV10", "starting_structure": "a calculated one from the Alexandria database"}, "ground_state": {"method": "r²SCAN+rVV10", "program": "our DFT code", "energy_above_hull_meV_per_atom": 25, "magnetic_order": "none"}, "notes_on_the_results": {"notes": ["At the conduction-band bottom the band is so light that few k-points lie near it, so the shares within 0.3 eV of it may be off by 10 points.", "The rest of the states lies in shells that aren't named, such as most elements' outer s, or in no orbital, as between the atoms. At the conduction-band bottom it is so large that the named shells are a poor description. Most metals' empty p shells aren't projected on, so their neighbours' counts and shares take in part of that weight."]}, "run_times": {"this_property": ["Our DFT code, r²SCAN+rVV10 single point with density of states (16 atoms, 80 k-points, 448-point k-mesh for the density of states): 57 s on 16 vCPUs (AMD EPYC)."]}}